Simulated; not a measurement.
{"reaction": "InMe3(OH2) → InMe3 + H2O", "what": "Loss of OH2 from aquatrimethylindium as a neutral molecule, in the gas", "ligands": {"Me": "methyl", "OH2": "aqua"}, "about": "Each species is calculated as one uncharged molecule in vacuum, in its lowest form found, whatever its form in a real solid, liquid or vapour. Molecules are chosen to fill series, and some have never been made.", "series": ["Loss of OH2 from MMe3(OH2) as a neutral molecule, in the gas", "Loss of L from InMe3L as a neutral molecule, in the gas", "Loss of OH2 from In(OH2)Z3 as a neutral molecule, in the gas"], "method": {"program": "The DFT code, in Gaussian basis sets, with all electrons and scalar relativity (X2C).", "structures": "Shapes, conformers and spins were searched with the learned potential OrbMol-v2. The lowest few of each spin were then relaxed in PBE0-D3(BJ), which also gave the harmonic vibrations. That used x2c-TZVPPall on C and H, and the energies' basis on other atoms.", "energies": "Single points on those structures, each with a search for lower electronic states, in x2c-TZVPPall (quadruple zeta from K on) with added diffuse functions, and with no counterpoise correction. Open shells are unrestricted, and so is a singlet where that lowers it. Each species has the spin that is lowest in ωB97M-V, which is the main method. ωB97M(2) is a double hybrid.", "CCSD(T)": "On restricted Hartree–Fock orbitals, in x2c-TZVPPall, plus MP2's change on going to x2c-QZVPPall with added diffuse functions. Hf to Hg instead have cc-pwCVTZ-PP and cc-pwCVQZ-PP, with core potentials. The valence is correlated, with any shells just under it, and the rest is frozen. It isn't extrapolated to a complete basis.", "thermal_terms": "An ideal gas at 1 bar, of rigid rotors with PBE0-D3(BJ)'s unscaled harmonic vibrations. The entropy of modes under about 100 cm⁻¹ is damped by Grimme's formula. Only one conformer counts, so entropies and free energies of floppy molecules are rough. All the methods share these terms, and the spin–orbit shift.", "charges_and_bond_orders": "Intrinsic charges and spin populations come from the DFT code's own form of intrinsic atomic orbitals, and bond orders are Wiberg–Mayer indices in similar orbitals.", "spin_orbit_coupling": "Its shift is that of self-consistent two-component PBE0, in a triple-zeta basis with spin–orbit core potentials on heavy atoms. A light degenerate radical has its first-order lowering instead, and a free F, Cl or Br atom has its hydride's shift plus that lowering (an atom's from the DFT code's built-in PBE atom)."}, "check_against_measurements": "On 25 measured binding enthalpies of neutral ligands (mostly CO on transition metals, and amines and ethers on group 13), ωB97M-V is off by a mean of 13 kJ/mol (12%), and misses the marks that were set beforehand. Its changes between like molecules are 52% off, and 23 of the 27 clear ones have the right sign. The other methods' mean errors are PBE0-D3(BJ) 14% (a miss), r²SCAN-D4 17% (a miss), ωB97M(2) 27% (a miss), CCSD(T) 9.9% on 18. CCSD(T)'s leaves out 2 cases with a free Cu atom or opposed spins, withheld by a rule made after this check showed that such values can be far off.", "check_of_the_search": "Of 139 random reactions that were searched again, with 2.5 times the effort and other random starts, 0 of 263 species and 2 of 32 saddles came out over 4 kJ/mol lower. The largest fall in a barrier was 41 kJ/mol (13%). The reaction enthalpies moved by a mean of 0.1 kJ/mol (0.04%). That leaves out 1 whose repeat hadn't ended.", "products_less_reactants": {"enthalpy_at_298_K_kJ_per_mol": {"ωB97M-V": 38.3, "PBE0-D3(BJ)": 34.6, "r²SCAN-D4": 40.3, "ωB97M(2)": 37.9, "CCSD(T)": 36.9}, "agreement": "The 5 values agree on its sign. They span 6 kJ/mol, or 15% of ωB97M-V's.", "its_parts_kJ_per_mol": {"ωB97M-V electronic energy": 44.3, "spin–orbit shift": -0.1, "PBE0-D3(BJ) zero-point energy": -7.2, "heating to 298 K": 1.3}, "PBE0-D3(BJ)_entropy_at_298_K_J_per_mol_K": 119, "ωB97M-V_Gibbs_energy_at_1_bar_kJ_per_mol": {"298 K": 3, "500 K": -22, "700 K": -46}, "D3(BJ)_dispersion's_part_of_PBE0's_value_kJ_per_mol": 6.2}, "the_broken_bond_in_PBE0-D3(BJ)": {"ligand": "OH2", "distances_Å": {"In–O": 2.491}, "bond_order": 0.21, "relaxed_force_constant_N_per_m": 32, "ligand's_intrinsic_charge_e": 0.11, "ligand's_Bader_charge_e": 0.04, "electronic_energy_to_part_the_unrelaxed_fragments_kJ_per_mol": 43, "their_relaxation_afterwards_kJ_per_mol": {"the rest": -3, "the ligand": 0}}, "ceilings_on_the_rate": {"method": "A rough ceiling, as no path was searched: the equilibrium constant, times the rate at which the two products would rejoin if every collision of hard spheres 5 Å across did so, and at most kT/h. A barrier to rejoining, a change of spin or the need to line up makes the real rate lower, perhaps by powers of ten. It's the forward rate alone, in the high-pressure limit, so a small molecule at a reactor's pressure can be far slower, and a surface far faster. The rates aren't checked against measurements, and an error of 10 kJ/mol changes one 8-fold at 300 °C. The methods share their entropies, whose error can be tenfold too, and isn't in the spread.", "200 °C": {"log10_of_the_rate_per_s": {"ωB97M-V": 12.0, "PBE0-D3(BJ)": 12.4, "r²SCAN-D4": 11.8, "ωB97M(2)": 12.1, "CCSD(T)": 12.2}, "spread_across_methods_in_powers_of_ten": 0.6, "in_ωB97M-V": {"set_by": "the products' parting", "ΔH_kJ_per_mol": 36, "log10_of_the_prefactor_of_exp(−ΔH/RT)_per_s": 16.0}}, "300 °C": {"log10_of_the_rate_per_s": {"ωB97M-V": 12.7, "PBE0-D3(BJ)": 13.1, "r²SCAN-D4": 12.6, "ωB97M(2)": 12.8, "CCSD(T)": 12.9}, "spread_across_methods_in_powers_of_ten": 0.5, "at the cap that kT/h sets": ["PBE0-D3(BJ)"], "in_ωB97M-V": {"set_by": "the products' parting", "ΔH_kJ_per_mol": 34, "log10_of_the_prefactor_of_exp(−ΔH/RT)_per_s": 15.9}}, "400 °C": {"log10_of_the_rate_per_s": {"ωB97M-V": 13.1, "PBE0-D3(BJ)": 13.1, "r²SCAN-D4": 13.1, "ωB97M(2)": 13.1, "CCSD(T)": 13.1}, "spread_across_methods_in_powers_of_ten": 0.1, "at the cap that kT/h sets": ["ωB97M-V", "PBE0-D3(BJ)", "ωB97M(2)", "CCSD(T)"]}}, "species": [{"species": "InMe3(OH2)", "name": "aquatrimethylindium", "formula": "C3H11InO", "spin": "singlet", "starts_relaxed": {"by the learned potential": 40, "by DFT, until clearly higher": 3}, "in_PBE0-D3(BJ)": {"bonds_to_the_centre": [{"ligand": "Me", "count": 2, "distances_Å": {"In–C": 2.176}, "bond_order": 0.82, "relaxed_force_constant_N_per_m": 176, "ligand's_intrinsic_charge_e": -0.37}, {"ligand": "Me", "count": 1, "distances_Å": {"In–C": 2.164}, "bond_order": 0.84, "relaxed_force_constant_N_per_m": 186, "ligand's_intrinsic_charge_e": -0.35}, {"ligand": "OH2", "count": 1, "distances_Å": {"In–O": 2.491}, "bond_order": 0.21, "relaxed_force_constant_N_per_m": 32, "ligand's_intrinsic_charge_e": 0.11}], "angles_degrees": {"C–In–C": [119, 120], "C–In–O": [91, 99]}, "centre's_charge_e": {"intrinsic": 0.97, "Bader": 1.29}, "dipole_moment_D": 2.84, "highest_filled_level_eV": -6.64, "orbital_gap_eV": 5.78, "zero_point_energy_kJ_per_mol": 340.1, "entropy_at_298_K_J_per_mol_K": 449, "strongest_harmonic_infrared_bands_[cm⁻¹,km/mol]": [[358, 276], [499, 110], [1633, 74], [3128, 88], [3940, 89]], "atoms_Å": "In 0.000 0.000 0.000; C 1.612 -0.912 -1.143; H 1.804 -1.926 -0.786; H 1.350 -0.986 -2.201; H 2.542 -0.348 -1.049; C -2.053 -0.545 -0.415; H -2.734 0.256 -0.125; H -2.330 -1.441 0.146; H -2.191 -0.756 -1.476; C 0.503 1.117 1.799; H 1.497 1.565 1.725; H -0.227 1.906 1.992; H 0.506 0.457 2.669; O 0.133 2.077 -1.369; H 0.839 1.969 -2.010; H 0.410 2.792 -0.790"}}, {"species": "InMe3", "name": "trimethylindium (TMIn)", "formula": "C3H9In", "spin": "singlet", "starts_relaxed": {"by the learned potential": 16, "by DFT, until clearly higher": 1}, "in_PBE0-D3(BJ)": {"bonds_to_the_centre": [{"ligand": "Me", "count": 3, "distances_Å": {"In–C": 2.163}, "bond_order": 0.84, "relaxed_force_constant_N_per_m": 185, "ligand's_intrinsic_charge_e": -0.34}], "angles_degrees": {"C–In–C": [119, 120, 121]}, "centre's_charge_e": {"intrinsic": 1.01, "Bader": 1.24}, "dipole_moment_D": 0.01, "highest_filled_level_eV": -7.01, "orbital_gap_eV": 6.14, "zero_point_energy_kJ_per_mol": 276.3, "entropy_at_298_K_J_per_mol_K": 379, "strongest_harmonic_infrared_bands_[cm⁻¹,km/mol]": [[504, 98], [710, 58], [732, 129], [3048, 50], [3151, 37]], "atoms_Å": "In 0.000 0.000 0.000; C -2.082 -0.588 -0.001; H -2.201 -1.500 0.588; H -2.418 -0.807 -1.016; H -2.722 0.183 0.427; C 0.680 1.683 1.179; H -0.148 2.204 1.658; H 1.224 2.389 0.549; H 1.369 1.337 1.953; C 1.444 -1.121 -1.160; H 2.089 -1.691 -0.488; H 0.962 -1.818 -1.846; H 2.083 -0.446 -1.732"}}, {"species": "H2O", "name": "water", "formula": "H2O", "smiles": "O", "spin": "singlet"}], "run_times": ["search over shapes, conformers and spins, with the learned potential OrbMol-v2, 3 runs (3 to 16 atoms): 13 to 85 s each on 4 vCPUs (AMD EPYC).", "PBE0-D3(BJ) relaxations and vibrations, in the DFT code (16 atoms): 256 s on 8 vCPUs (AMD EPYC).", "single points in four functionals, with PBE0's charges and bond orders, in the DFT code (16 atoms): 68 s on 8 vCPUs (AMD EPYC).", "PBE0-D3(BJ) relaxations and vibrations, in the DFT code, 2 runs (3 to 13 atoms): 7 to 58 s each on 4 vCPUs (AMD EPYC).", "single points in four functionals, with PBE0's charges and bond orders, in the DFT code, 2 runs (3 to 13 atoms): 13 to 92 s each on 4 vCPUs (AMD EPYC).", "PBE0 single points without and with spin–orbit coupling, in the DFT code, 3 runs (3 to 16 atoms): 3 to 10 s each on 4 vCPUs (AMD EPYC).", "CCSD(T) in a triple-zeta basis, and MP2 in a quadruple-zeta one, in the DFT code, 2 runs (13 to 16 atoms): 23 to 102 s each on 16 vCPUs (AMD EPYC).", "CCSD(T) in a triple-zeta basis, and MP2 in a quadruple-zeta one, in the DFT code (3 atoms): 3 s on 4 vCPUs (AMD EPYC).", "PBE0-D3(BJ) single points of the two unrelaxed fragments, in the DFT code (13 atoms): 14 s on 4 vCPUs (AMD EPYC)."]}